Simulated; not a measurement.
{"formula": "C12H24MnN10O8", "space_group": "P-1", "property": "magnetic ordering temperature, exchange couplings and magnons", "method": {"name": "r²SCAN+rVV10 fit to collinear orders' energies, with a classical Monte Carlo", "program": "The DFT code and UppASD 6.0.2", "known_error": "On insulators in our tests, it came within a quarter of the measured ordering temperature for 8 of 17, and was mostly too high."}, "notes": ["These values belong to the calculated collinear order, which may well not be the real one, and another order would have others.", "The couplings are from the energies of collinear orders, with the relaxed crystal held. 14 runs were made, in cells of up to 110 atoms. The k-meshes have 12 points.", "The remaining notes are on the crystal's structure and ground state.", "Without a U, the gap in r²SCAN+rVV10 of a compound with moments on an open d shell can be several times too narrow.", "r²SCAN+rVV10 can choose the wrong magnetic order, or give one to a crystal that really has none."], "caution": "The crystal's structure or ground state is in some doubt; see the notes after the results.", "structure": {"cell": {"a": 7.922, "b": 8.59, "c": 8.565, "alpha": 83.45, "beta": 65.72, "gamma": 71.03}, "sites": [["Mn", "1a", 0, 0, 0], ["C", "2i", 0.0001, 0.1587, 0.3042], ["C", "2i", 0.0415, 0.7785, 0.537], ["C", "2i", 0.0946, 0.2923, 0.4786], ["C", "2i", 0.2109, 0.7896, 0.4004], ["C", "2i", 0.2756, 0.9198, 0.5936], ["C", "2i", 0.3296, 0.8603, 0.4305], ["O", "2i", 0.0919, 0.7443, 0.0487], ["O", "2i", 0.2991, 1.0017, 0.9381], ["O", "2i", 0.3503, 0.5101, 0.8028], ["O", "2i", 0.4153, 0.2464, 0.0001], ["N", "2i", 0.0892, 0.3377, 0.6252], ["N", "2i", 0.1115, 0.912, 0.7247], ["N", "2i", 0.2408, 0.3936, 0.5799], ["N", "2i", 0.2466, 0.3194, 0.3452], ["N", "2i", 0.3341, 0.3829, 0.4129], ["H", "2i", 0.0356, 0.6973, 0.1629], ["H", "2i", 0.1304, 0.1646, 0.1957], ["H", "2i", 0.18, 0.6568, 0.9615], ["H", "2i", 0.249, 0.7437, 0.2737], ["H", "2i", 0.3054, 0.4731, 0.7254], ["H", "2i", 0.3348, 0.0959, 0.9561], ["H", "2i", 0.3642, 0.975, 0.6233], ["H", "2i", 0.3477, 0.286, 0.1215], ["H", "2i", 0.3839, 0.9041, 0.9703], ["H", "2i", 0.4005, 0.3442, 0.9282], ["H", "2i", 0.463, 0.8698, 0.328], ["H", "2i", 0.4606, 0.5491, 0.7256]], "relaxed_in": "r²SCAN+rVV10", "starting_structure": "a measured one from the Crystallography Open Database"}, "values": {"curie_temperature_K": null}, "ground_state": {"method": "r²SCAN+rVV10", "program": "dft", "energy_above_hull_meV_per_atom": 184, "magnetic_order": "ferromagnetic", "kind_of_order_is_decided_in_this_method": false}, "notes_on_the_results": {"notes": ["They are fitted to E = −Σ J e·e over pairs of unit vectors, so a positive J favours parallel spins. There are 4 couplings, out to 9.0 Å, which take in those of longer bonds. Of the couplings, 1 is too small to tell from none, and taken as none. The fit misses the energies by 0.00 meV per spin, where those energies span 0.02 meV per spin. The spins are Mn 5.0 μB, by the orders' net moments.", "No coupling reaches 0.01 meV, so its spins are as good as free, and there are no values.", "The remaining notes are on the crystal's structure and ground state.", "Its volume ends 6% smaller than in the measured structure from which it began. The calculation leaves out thermal and zero-point expansion.", "The magnetic order is undecided, since the lowest states are too close to rank with confidence. The spins lie 7.9 Å or more apart and hardly couple, so they would be paramagnetic at all but the lowest temperatures."]}, "run_times": {"this_property": ["r²SCAN+rVV10 single point, 14 runs (110 atoms, 12 k-points, spin-polarised): 11 to 45 s each on 16 vCPUs, summing to 5.6 min."]}}